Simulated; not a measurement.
{"series": "Si2H6* → SiH3SiH2* + H* on CoSi(100)", "what_changes": "the layer that covers the face", "about": "These values are gathered from the members' own records, and the series may have further members that aren't given here. A pair of members is compared in the methods that have both. The methods disagree on it if two put it in opposite orders, each by more than any stated margin, and it's otherwise too close to tell if one is within that margin. Signs are counted likewise. A percentage is null where the mean size is within the margin. Agreement between methods doesn't show that they're right.", "quantities": [{"quantity": "the top above the free molecule, in eV", "methods_and_checks": ["Plane-wave PAW DFT. rev-vdW-DF2 made the structures and vibrations, from starts that learned potentials proposed, and r²SCAN+rVV10, optB88-vdW and RPBE are single points on those structures. optB88-vdW is close kin to rev-vdW-DF2, so their agreement shows little. RPBE has no dispersion, so it binds large fragments too weakly, to the slab and to each other. A star marks what is adsorbed. Energies are electronic, with no zero-point energy unless they say so. PET-MAD ran with D3 dispersion. A covered cell keeps its whole layer, and no barrier to getting through that is counted. Against 15 barriers of small molecules on Ru, Rh, Ir and NiAl, derived from measurements (three are those of functionals that match molecular beams, one of them RPBE), the mean absolute error was 0.41 eV (46% of the mean size) in rev-vdW-DF2, 0.50 (55%) in r²SCAN+rVV10, 0.35 (39%) in optB88-vdW and 0.16 (18%) in RPBE. On average rev-vdW-DF2 put the 7 from the gas 0.56 eV (77%) too low, the 5 splittings on the surface 0.29 eV (31%) too low and the 3 recombinations 0.28 eV (22%) too high. In rev-vdW-DF2, 29 differences between them of over 0.2 eV (0.87 on average) were 58% off, and 86% had the right sign. So rev-vdW-DF2 missed our pass mark (0.2 eV and 25%, with differences under 50% off and 85% right in sign). RPBE met it. Trends between faces are barely tested. No measured case had a halogen, a precursor or a large ligand, or was on Mo or a silicide. That check is of clean faces. Among spectators only two values were checked, water's binding among O on Ru and CO's barrier to burning among O on Rh (with 0.44 of a layer, against the measured 0.5), and the mean absolute error was 0.18 eV (20% of the mean size) in rev-vdW-DF2, 0.33 (37%) in r²SCAN+rVV10, 0.18 (21%) in optB88-vdW and 0.27 (30%) in RPBE. These are too few for a pass."], "members": [{"member": "none", "rev-vdW-DF2": -2.06, "r²SCAN+rVV10": -2.46, "optB88-vdW": -1.82, "RPBE": -1.09}, {"member": "iPr-dad*, 1 in the cell, or 0.6 a nm² (iPr-dad is 1,4-diisopropyl-1,4-diazabutadiene, C8H16N2)", "note": "The Si–H distance is already 1.95 Å in the minimum before this saddle, which is past what counts as a bond. Its own record lists doubts.", "rev-vdW-DF2": -2.14, "r²SCAN+rVV10": -2.47, "optB88-vdW": -1.9, "RPBE": -0.96}, {"member": "iPr-amd*, 2 in the cell, or 1.3 a nm² (iPr-amd is N,N'-diisopropylacetamidinate, C8H17N2)", "note": "Its own record lists doubts.", "rev-vdW-DF2": -1.77, "r²SCAN+rVV10": -2.13, "optB88-vdW": -1.54, "RPBE": -0.3}, {"member": "(Cp)*, 3 in the cell, or 1.9 a nm² (Cp is cyclopentadienyl, C5H5)", "note": "Its own record lists doubts.", "rev-vdW-DF2": -2.14, "r²SCAN+rVV10": -2.52, "optB88-vdW": -1.94, "RPBE": -0.97}, {"member": "(EtCp)*, 3 in the cell, or 1.9 a nm² (EtCp is ethylcyclopentadienyl, C7H9)", "note": "Its own record lists doubts.", "rev-vdW-DF2": -2.13, "r²SCAN+rVV10": -2.41, "optB88-vdW": -1.92, "RPBE": -0.77}, {"member": "acac*, 4 in the cell, or 2.6 a nm² (acac is acetylacetonate, C5H7O2)", "note": "Its own record lists doubts.", "rev-vdW-DF2": -0.36, "r²SCAN+rVV10": -0.63, "optB88-vdW": -0.35, "RPBE": 0.33}, {"member": "Me-amd*, 5 in the cell, or 3.2 a nm² (Me-amd is N,N'-dimethylacetamidinate, C4H9N2)", "note": "Its own record lists doubts. ", "r²SCAN+rVV10": -1.25, "optB88-vdW": -0.68, "RPBE": 1.16}, {"member": "CH2CHCH2*, 4 in the cell, or 3.4 a nm²", "note": "Its own record lists doubts. ", "rev-vdW-DF2": -1.59, "r²SCAN+rVV10": -2.02, "optB88-vdW": -1.38, "RPBE": 0.18}, {"member": "CO*, 4 in the cell, or 3.4 a nm²", "note": "In DFT a rough band between a minimum of the reactants and one of the products showed no saddle above both, so the top is the highest minimum on it. Its own record lists doubts.", "rev-vdW-DF2": -2.34, "r²SCAN+rVV10": -2.71, "optB88-vdW": -2.13, "RPBE": -1.24}, {"member": "PF3*, 5 in the cell, or 4.3 a nm²", "note": "Its own record lists doubts.", "rev-vdW-DF2": -0.96, "r²SCAN+rVV10": -1.19, "optB88-vdW": -0.94, "RPBE": 0.3}, {"member": "Cl*, 10 in the cell, or 8.5 a nm²", "note": "Its own record lists doubts. ", "r²SCAN+rVV10": 0.66, "optB88-vdW": 1.22, "RPBE": 2.38}, {"member": "Si*, 16 in the cell, or 13.7 a nm²", "note": "Its own record lists doubts.", "rev-vdW-DF2": 0.08, "r²SCAN+rVV10": 0.1, "optB88-vdW": 0.09, "RPBE": 0.79}]}]}